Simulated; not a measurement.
{"formula": "Sc7Ru3", "space_group": "C2/m", "property": "plasma frequency and Fermi velocity", "method": {"name": "r²SCAN", "program": "The DFT code and BoltzTraP2 26.3.1", "known_error": "In our tests on 28 metals, its plasma frequencies missed the measured ones by 13% in the median and were mostly too high, most of all in the magnets Fe and FeSn, at 1.7 and 2.6 times the measured."}, "notes": ["BoltzTraP2 interpolated the bands from 2300 irreducible k-points. The sums over the Fermi surface are at 300 K, without spin–orbit coupling. The plasma frequency is Drude's, unscreened. All electrons are taken to have one mean free path λ, which isn't calculated. Correlations that make electrons heavier are left out."], "caution": "The crystal's structure or ground state is in some doubt; see the notes after the results.", "structure": {"cell": {"a": 14.801, "b": 4.627, "c": 5.861, "beta": 106.24}, "sites": [["Sc", "2a", 0, 0, 0], ["Sc", "4i", 0.2015, 0, 0.6303], ["Sc", "4i", 0.3665, 0, 0.0874], ["Sc", "4i", 0.4225, 0, 0.633], ["Ru", "2c", 0, 0, 0.5], ["Ru", "4i", 0.1995, 0, 0.1462]], "relaxed_in": "r²SCAN", "starting_structure": "a calculated one from the Open Quantum Materials Database"}, "values": {"plasma_frequency_eV": 2.26, "rms_fermi_velocity_1e5_m_per_s": 2.13, "resistivity_times_mean_free_path_1e-16_ohm_m2": 22.7, "lowest_plasma_frequency_eV": 1.94, "highest_plasma_frequency_eV": 2.65, "resistivity_times_mean_free_path_along_best_axis_1e-16_ohm_m2": 17.3, "resistivity_times_mean_free_path_along_worst_axis_1e-16_ohm_m2": 28.1}, "ground_state": {"method": "r²SCAN", "program": "dft", "energy_above_hull_meV_per_atom": 99, "magnetic_order": "none"}, "notes_on_the_results": {"notes": ["The plasma frequency is 2.65 eV at 21° from [10−1], 2.14 at 27° from [101] and 1.94 along b, with a root mean square of 2.26. On their own k-mesh, these sums have 0.83 states per eV and atom at the Fermi level.", "The resistivity times λ is 17.3 × 10⁻¹⁶ Ω m² at 18° from [10−1], 25.7 at 30° from [101] and 28.1 along b, with a harmonic mean of 22.7.", "The remaining notes are on the crystal's structure and ground state.", "Started from a learned potential's guess instead, DFT relaxes the crystal into another form, with space group C2/m and 19.72 Å³ per atom, which is 21 meV per atom lower, and which the energy above the hull doesn't count."]}, "run_times": {"this_property": ["r²SCAN single point with band energies, 8 runs (10 atoms, 243 k-points): from 13 s (bands at 109 k-points) to 69 s (bands at 1,150 k-points) on 16 vCPUs (Intel Xeon), summing to 3.8 min.", "BoltzTraP2, band interpolation and Boltzmann transport, 4 runs (10 atoms, 7 bands): from 2 s (109 irreducible k-points) to 31 s (2,300 irreducible k-points) on 4 vCPUs (Intel Xeon), summing to 41 s.", "Together these used 64 vCPU-minutes."]}}